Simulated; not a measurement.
{"formula": "Ag2PtBr6", "space_group": "R-3", "property": "relaxed structure and formation energy", "method": {"name": "r²SCAN+rVV10", "program": "dft", "known_error": "On layered crystals in our tests, it missed measured formation enthalpies by 0.08 eV per atom and volumes by 1.9% on average. Its competing phases and elements may have used any of our builds. Put on one zero, their energies agreed within 0.13 meV per atom in nine of ten, but about one magnetic run in fifty ended in another state."}, "notes": ["A learned potential took the relaxation's first steps, and DFT finished it. No distortion of lower symmetry was looked for, except any that an order of spins or orbitals brings, so the crystal may be unstable against one.", "The values with spin–orbit coupling rest on a further run, with no atom moved. All the others leave it out.", "The hull is built from a list of measured and predicted phases of these elements, in the same method. Most of those were relaxed by a learned potential and then loosely by DFT, which in a few left the potential's cell as it was.", "In our tests the cohesive energies of 22 transition metals missed by 0.4 eV per atom on average, and a compound carries its elements' errors in proportion.", "The formation energy is relative to fcc Ag, fcc Pt and solid Br₂.", "r²SCAN+rVV10 puts Cu's and Ag's filled d levels too high, so such a compound's gap is typically 1 to 2 eV too narrow, and can close."], "structure": {"cell": {"a": 6.852, "c": 17.29}, "sites": [["Ag", "6c", 0, 0, 0.301], ["Pt", "3a", 0, 0, 0], ["Br", "18f", 0.0348, 0.3115, 0.0834]], "relaxed_in": "r²SCAN+rVV10", "before_relaxation": {"source": "a calculated one, made by putting other elements into a structure from the Materials Project or the Crystallography Open Database and relaxing it with the learned potential PET-OMat", "space_group": "R-3", "cell": {"a": 7.039, "c": 18.684}, "sites": [["Ag", "6c", 0, 0, 0.3178], ["Pt", "3a", 0, 0, 0], ["Br", "18f", 0.0142, 0.298, 0.0771]]}}, "values": {"formation_energy_eV_per_atom": -0.411, "energy_above_hull_meV_per_atom": 0, "cohesive_energy_eV_per_atom": 2.78, "band_gap_eV": 1.18, "gap_is_direct": false, "least_direct_gap_eV": 1.3, "density_g_per_cm3": 6.31, "volume_Å3_per_atom": 26.04, "magnetic_order": "none", "formation_energy_with_spin_orbit_eV_per_atom": -0.406, "band_gap_with_spin_orbit_eV": 1.18, "least_direct_gap_with_spin_orbit_eV": 1.31, "dimensions_of_bonding": 2, "is_polar": false, "nearest_neighbours_Å": {"Pt–Br": 2.49, "Ag–Br": 2.75}, "neighbours": {"Ag": "6 Br (3 at 2.75 and 3 at 3.02 Å) [AgBr₆ octahedron, uneven bonds, angles 75 to 110°]", "Pt": "6 Br at 2.49 Å [PtBr₆ octahedron]", "Br": "1 Pt at 2.49 Å and 2 Ag at 2.75 and 3.02 Å"}, "shortest_distances_of_other_pairs_Å": {"Ag–Pt": 4.0}, "lowest_mixture_of_other_formulas": [{"formula": "PtBr4", "space_group": "Pbca", "share_of_atoms": 0.556, "formation_energy_eV_per_atom": -0.318, "structure_is_by_analogy": true}, {"formula": "AgBr", "space_group": "Fm-3m", "share_of_atoms": 0.444, "formation_energy_eV_per_atom": -0.436, "structure_is_from": "the Materials Project"}], "energy_above_that_mixture_meV_per_atom": -41}, "measured": ["Measured on Ag2PtBr6 (phase not stated): formation enthalpy -398 kJ/mol, or -0.458 eV/atom (single crystal, 298 K).", "Measured on Ag2PtBr6 (phase not stated): formation enthalpy -398 kJ/mol (single crystal, 298 K)."], "notes_on_the_results": {"notes": ["Through its 6 Br, Ag shares edges with 3 Ag and 3 Pt. Through its 6 Br, Pt shares edges with 6 Ag.", "The strongest bonds, judged by their lengths, form layers, and the shortest contact between those is Br–Br at 3.66 Å.", "Another structure of this formula, one from Alexandria in space group Pnnm, lies 17 meV per atom above the crystal.", "The relaxed crystal is itself among the listed phases, one from our own calculations.", "No lower state came from starting with parallel or opposed spins.", "The band gap is indirect, from a point near k = (0, 0, 0.75) to a point near k = (0.39, −0.27, 1.04). The least direct gap lies at a point near k = (0.13, 0.41, 1.02). Here k is in the reciprocal axes of the conventional cell."]}, "run_times": {"relaxation_and_ground_state": ["r²SCAN+rVV10 single point, 4 runs (9 atoms): from 5 s (3×3×3 k-mesh, light settings) to 10 s (50 k-points, spin-polarised) on 4 vCPUs (AMD EPYC), summing to 28 s.", "r²SCAN+rVV10 relaxation (9 atoms, 50 k-points, 8 steps): 18 s on 4 vCPUs (AMD EPYC).", "r²SCAN+rVV10 relaxation (9 atoms, 196 k-points, 2 steps): 9 s on 16 vCPUs (AMD EPYC).", "r²SCAN+rVV10 single point with band energies, 4 runs (9 atoms, 50 k-points): from 7 s (bands at 15 k-points) to 12 s (bands at 42 k-points) on 4 vCPUs (AMD EPYC), summing to 40 s.", "r²SCAN+rVV10+SOC single point with band energies (9 atoms, 3×3×3 k-mesh, bands at 11 k-points): 7 s on 16 vCPUs (AMD EPYC).", "Together these used 10 vCPU-minutes."]}}